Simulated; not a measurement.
{"formula": "RbK2PaS4", "space_group": "P2/m", "property": "Bader charges", "method": {"name": "r²SCAN+rVV10, with Bader's analysis of the density", "program": "our DFT code", "known_error": "In our tests on over 100 crystals, our DFT code's and VASP's mean charges of an element differed by 0.01 e in the median, and by about 0.3 e at most, in perchlorates, where our DFT code's match a calculation with all the electrons."}, "notes": ["Sites are numbered by element in the order of the structure's list, and are given only where an element's atoms differ by 0.05 e or more.", "A Bader charge is not an oxidation state: in a salt it's usually smaller, and in an alloy it also counts how the atoms share the space.", "Our own script averages the atoms' charges, and gives any maximum of the density on a bond between two like atoms of a non-metal or metalloid to those atoms.", "The values leave out spin–orbit coupling.", "The remaining notes are on the crystal's structure and ground state.", "Few compounds of Pa have been made, so a missing competing phase is likelier than usual.", "The gap in r²SCAN+rVV10 is typically 20 to 30% too narrow, by our tests.", "With spin–orbit coupling a gap in r²SCAN+rVV10 is usually too narrow, so it needn't be nearer the real one than the gap without."], "values": {"mean_charges_e": {"Rb": 0.78, "K": 0.82, "Pa": 2.35, "S": -1.19}, "charges_of_unlike_sites_e": {"K1": 0.84, "K2": 0.79, "S1": -1.23, "S2": -1.15}, "mean_basin_volumes_Å3": {"Rb": 26.5, "K": 22.7, "Pa": 19.5, "S": 35.8}}, "structure": {"cell": {"a": 7.571, "b": 4.209, "c": 7.849, "beta": 109.72}, "sites": [["Rb", "1a", 0, 0, 0], ["K", "1e", 0.5, 0.5, 0], ["K", "1g", 0.5, 0, 0.5], ["Pa", "1f", 0, 0.5, 0.5], ["S", "2m", 0.2063, 0, 0.7003], ["S", "2n", 0.2079, 0.5, 0.305]], "relaxed_in": "r²SCAN+rVV10", "starting_structure": "a calculated one from the Alexandria database"}, "ground_state": {"method": "r²SCAN+rVV10", "program": "our DFT code", "energy_above_hull_meV_per_atom": 54, "magnetic_order": "none"}, "run_times": {"this_property": ["Our DFT code, r²SCAN+rVV10 single point with Bader charges (8 atoms, 168 k-points): 46 s on 4 vCPUs (Intel Xeon)."]}}